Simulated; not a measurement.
{"formula": "In3GaP4", "space_group": "P-43m", "property": "point defect", "of": {"defect": "interstitial P"}, "method": {"name": "r²SCAN supercell at one k-point, searched from several starting structures in PBEsol, corrected for its size, and set against HSE06's band edges", "program": "VASP 6.6.1, with our DFT code for the band edges and the permittivity, and pydefect 0.10.1 for the correction", "known_error": "This sort of defect wasn't checked systematically, but donors' levels deeper than 0.1 eV were 0.4 eV from measured ones on average, and anion vacancies' 0.6 eV; formation energies were 0.5 eV off for Schottky and Frenkel pairs, nearly all in halides, and a like calculation of neutral oxygen vacancies was 0.8 eV off."}, "notes": ["The remaining notes are on the crystal's structure and ground state.", "The gap in r²SCAN is typically 20 to 30% too narrow, by our tests."], "caution": "Some of these results are doubtful; see the notes after them.", "structure": {"cell": {"a": 5.792}, "sites": [["In", "3c", 0, 0.5, 0.5], ["Ga", "1a", 0, 0, 0], ["P", "4e", 0.2388, 0.2388, 0.2388]], "relaxed_in": "r²SCAN", "starting_structure": "a calculated one from the Alexandria database"}, "values": {"host_band_gap_eV": 1.57, "stable_charges": [1, 0, -1], "transition_levels": [{"charges": "+1/0", "above_valence_band_eV": 1.02, "below_conduction_band_eV": 0.55}, {"charges": "0/-1", "above_valence_band_eV": 1.35, "below_conduction_band_eV": 0.22}], "formation_energy_with_fermi_level_at_valence_band_top_eV": {"+3": 1.99, "+2": 2.25, "+1": 1.79, "0": 2.81, "-1": 4.16}, "formation_energy_with_fermi_level_in_mid_gap_eV": 2.58, "growth_for_these_energies": {"favours_the_defect": "most", "chemical_potentials_from_elements_at_0_K_eV": {"P": 0.0}, "in_equilibrium_with": ["the phases into which the crystal would decompose, in its place", "elemental P"]}, "opposite_growth": {"chemical_potentials_from_elements_at_0_K_eV": {"P": -0.76}, "in_equilibrium_with": ["the phases into which the crystal would decompose, in its place", "elemental In", "solid GaP from the Materials Project"], "adds_to_formation_energy_eV": 0.76}, "unpaired_electrons": {"+1": 0, "0": 1, "-1": 0}, "capture_of_a_carrier": {"charge_before": 0, "captures": "hole", "zero_phonon_line_eV": 1.02, "relaxation_energy_eV": 0.85, "mean_phonon_energy_meV": 15, "huang_rhys_factor": 55.0, "classical_barrier_to_nonradiative_capture_eV": 0.01, "emission_peak_if_radiative_eV": null, "emission_width_at_300_K_eV": null}}, "ground_state": {"method": "r²SCAN", "program": "our DFT code", "energy_above_hull_meV_per_atom": 19, "magnetic_order": "none"}, "notes_on_the_results": {"notes": ["Charges from +3 to −3 were calculated, in a supercell of 48 atoms whose images lie 10.0 Å apart. There, at one mean-value k-point, away from Γ, VASP relaxed 24 defect structures with PBEsol, and then, with r²SCAN, the best at each charge that the defect held. A relaxation stops, often at its first step in the second functional, once it is predicted to gain under 4 meV more in the first or 8 meV in the second, and that gain is counted. One that runs out of steps may have up to 50 meV left. The size correction (after Kumagai and Oba) uses a static permittivity of 12.5.", "Aligned by the mean electrostatic potential, HSE06's valence-band top lies 0.24 eV below r²SCAN's, and its conduction-band bottom 0.11 eV above r²SCAN's, whose gap is 1.22 eV with the supercell's settings. Unless it is said below, a deep level stays put while those edges move, so its depth changes by that edge's shift.", "At a charge of −1, it has 1 P at 2.25 Å and 3 In at 2.45 to 2.61 Å, and one P atom has moved 1.2 Å away from it. At a charge of 0, with one unpaired electron and 54% of the atoms' spin on one P, it has 1 P at 2.14 Å and 1 Ga at 2.28 Å, and one P atom has moved 1.1 Å away from it. At a charge of +1, it has 2 P at 2.22 Å and 1 Ga at 2.26 Å, and one Ga atom has moved 1.0 Å away from it.", "At a charge of +3 it or the atoms near it can rearrange, but the best such structure that was found misses being stable by 0.20 eV where it comes nearest: it has 4 P at 2.34 Å.", "These energies put the crystal 19 meV per atom above its competing phases of other formulas, which is within the functional's error, so it is taken as level with them, which narrows the chemical potentials' range or fixes them.", "At a charge of 0 the defect can capture a hole from the valence-band top, which frees 1.02 eV. The atoms then move, by 14.5 amu^½ Å in mass-weighted distance, and give 0.85 eV to phonons, so the emission peaks at 0.17 eV. Of that relaxation, 0.04 eV is the correction for the cell's size, mostly for the ions' polarisation beyond it. The motion and its forces are only those within the cell. By the forces that set off that motion, the phonons' mean energy is 15 meV, and so the Huang–Rhys factor is 55. That makes the band 0.27 eV wide at half its height in the cold, and 0.50 eV at 300 K. The two states' parabolas cross 0.01 eV up, which is the classical barrier to capture without light. Any error in HSE06's gap passes into these energies. Stiff modes rule the phonons' mean energy, so the Huang–Rhys factor is a lower bound. By these energies so much of what the capture frees goes to phonons that it would hardly give light, so its peak and width are only for information. In our tests in GaN, this method's emission peaks were 0.15 to 0.9 eV too low.", "With the Fermi level at the valence-band top, the formation energy is 7.30 eV at a charge of −2 and 9.13 eV at −3. By these runs those charges are never stable, and in a larger cell the defect may not keep them.", "The size correction reaches 1.6 eV, so the energy at a charge of +3 is less sure. Each charge's spin was chosen in PBEsol, at a k-point that splits degenerate levels, so a higher one may be the true one. Only its likeliest places were calculated, so a lower one may have been missed. Only the nearest neighbours are listed, so longer bonds may be left out."]}, "run_times": {"this_property": ["Our DFT code, r²SCAN single point (8 atoms, 54 k-points): 4 s on 4 vCPUs (Intel Xeon 6975P-C).", "Our DFT code, HSE06 single point with band energies (8 atoms, 5×5×5 k-mesh, bands at 2 k-points): 37 s on 16 vCPUs (AMD EPYC).", "Our DFT code, r²SCAN single point with band energies (8 atoms, 5×5×5 k-mesh, bands at 4 k-points): 7 s on 4 vCPUs (AMD EPYC).", "Our DFT code, r²SCAN DFPT Γ-point phonons, permittivity and Born charges with their ground state (8 atoms, 108 k-points, 500-point k-mesh for the density and further k-points of its own for the field's response): 28 s on 16 vCPUs (AMD EPYC).", "pydefect, finite-size charge corrections, 30 runs: 2 s each on 4 vCPUs (AMD EPYC), summing to 60 s.", "Its runs, timed or not, include those on the perfect crystal, and any on an element, but not those behind its hull of competing phases."]}}